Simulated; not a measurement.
{"formula": "La3AgSnS7", "space_group": "P6_3", "property": "vacancy", "of": {"defect": "Ag vacancy", "charge": 0}, "method": {"name": "r²SCAN supercell, relaxed in a fixed cell", "program": "dft", "known_error": "In 25 pure metals the vacancy's energy was 0.3 eV from the measured one on average and up to 1.1 eV off, and five vacancies other than O's in compounds with a gap were 0.2 to 1.1 eV too low; no alloy or metallic compound was checked, and of magnetic compounds only two oxides, whose O vacancies were 0.3 and 0.9 eV too high."}, "notes": ["It is in a supercell of 72 atoms that repeats every 10.5 Å.", "In the compound the chemical potential of Ag is at most its element's, and wherever it is lower, the vacancy costs less by as much.", "This functional tends to spread holes that may really be localised, with a distortion and a deep level, and no starting structure was made to localise a single one.", "Only the neutral defect was calculated, though in a crystal with a gap a charged one may cost less.", "The values leave out spin–orbit coupling.", "The remaining notes are on the crystal's structure and ground state.", "r²SCAN puts Cu's and Ag's filled d levels too high, so such a compound's gap is typically 0.6 to 1.1 eV too narrow, and can close."], "caution": "Some of these results are doubtful; see the notes after them.", "structure": {"cell": {"a": 10.486, "c": 6.049}, "sites": [["Ag", "2a", 0, 0, 0], ["La", "6c", 0.1311, 0.359, 0.0654], ["Sn", "2b", "1/3", "2/3", 0.6435], ["S", "2b", "1/3", "2/3", 0.2541], ["S", "6c", 0.0953, 0.5788, 0.8108], ["S", "6c", 0.1003, 0.2664, 0.5392]], "relaxed_in": "r²SCAN", "starting_structure": "a calculated one from the Materials Project"}, "values": {"formation_energy_with_its_atom_put_in_its_element_eV": 1.45, "the_same_with_no_atom_moved_eV": 1.67, "element_as": "fcc Ag (space group Fm-3m)", "change_of_net_moment_muB": null}, "ground_state": {"method": "r²SCAN", "program": "dft", "energy_above_hull_meV_per_atom": 0, "magnetic_order": "none"}, "notes_on_the_results": {"notes": ["Relaxing moves the nearest atoms: 3 S by 0.03 Å inwards.", "It has no moment in this cell, where both spins share an odd number of electrons equally, though a lone vacancy would have at least one unpaired. The crystal's gap in r²SCAN is 2.40 eV, and the vacancy leaves 1.0 holes in the valence band or near it. Electrons or holes crowd the band of so small a cell, and an estimate of that, 0.07 eV, has been taken off the energy.", "A learned potential (PET-OMat) gave DFT its first guess, and found no other low minimum by pushing the atoms around this vacancy."]}, "run_times": {"this_property": ["The learned potential PET-OMat, relaxations of a supercell with a vacancy (71 atoms, 1 defect position): 35 s on 16 vCPUs (AMD EPYC).", "r²SCAN relaxation in a fixed cell, 2 runs (4 k-points): 17 s (72 atoms, 5 steps) and 28 s (71 atoms, 6 steps) on 16 vCPUs (AMD EPYC).", "r²SCAN single point, 3 runs (71 atoms): from 23 s (4 k-points, spin-polarised) to 38 s (18 k-points) on 16 vCPUs (AMD EPYC), summing to 87 s.", "r²SCAN single point, 3 runs: from 16 s (24 atoms, 12 k-points) to 36 s (24 atoms, 54 k-points) on 4 vCPUs (AMD EPYC), summing to 80 s.", "Together these used 50 vCPU-minutes.", "Its runs, timed or not, include those on the perfect crystal, but not any shared ones behind its element's energy."]}}